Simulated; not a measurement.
{"formula": "MgNb2Co2", "space_group": "P4/mbm", "property": "plasma frequency and Fermi velocity", "method": {"name": "r²SCAN", "program": "The DFT code and BoltzTraP2 26.3.1", "known_error": "In our tests on 28 metals, its plasma frequencies missed the measured ones by 13% in the median and were mostly too high, most of all in the magnets Fe and FeSn, at 1.7 and 2.6 times the measured."}, "notes": ["BoltzTraP2 interpolated the bands from 576 irreducible k-points. The sums over the Fermi surface are at 300 K, without spin–orbit coupling. The plasma frequency is Drude's, unscreened. All electrons are taken to have one mean free path λ, which isn't calculated. Correlations that make electrons heavier are left out.", "These are the figures of the magnetic order that is given, and can change much with that order.", "The remaining notes are on the crystal's structure and ground state.", "r²SCAN puts the magnetic metals Cr, Fe and Co too low in energy beside many of their compounds, so one that has been made can seem unstable, most of all where that element is among its competing phases.", "r²SCAN can give a metal moments that are too large, or that the real one lacks, and can choose the wrong order."], "structure": {"cell": {"a": 7.107, "c": 3.007}, "sites": [["Mg", "2a", 0, 0, 0], ["Nb", "4h", 0.1657, 0.6657, 0.5], ["Co", "4g", 0.3708, 0.8708, 0]], "relaxed_in": "r²SCAN", "starting_structure": "a calculated one from the Alexandria database"}, "values": {"plasma_frequency_eV": 2.18, "rms_fermi_velocity_1e5_m_per_s": 2.58, "resistivity_times_mean_free_path_1e-16_ohm_m2": 28.8, "lowest_plasma_frequency_eV": 2.05, "highest_plasma_frequency_eV": 2.42, "resistivity_times_mean_free_path_along_best_axis_1e-16_ohm_m2": 24.7, "resistivity_times_mean_free_path_along_worst_axis_1e-16_ohm_m2": 31.3}, "ground_state": {"method": "r²SCAN", "program": "dft", "energy_above_hull_meV_per_atom": 94, "magnetic_order": "antiferromagnetic"}, "notes_on_the_results": {"notes": ["The plasma frequency is 2.05 eV in the ab plane and 2.42 along c, with a root mean square of 2.18. On their own k-mesh, these sums have 0.41 states per eV and atom at the Fermi level.", "The resistivity times λ is 31.3 × 10⁻¹⁶ Ω m² in the ab plane and 24.7 along c, with a harmonic mean of 28.8."]}, "run_times": {"this_property": ["r²SCAN single point with band energies, 5 runs (10 atoms, 550 k-points, spin-polarised): from 24 s (bands at 99 k-points) to 38 s (bands at 576 k-points) on 16 vCPUs (AMD EPYC), summing to 2.4 min.", "BoltzTraP2, band interpolation and Boltzmann transport, 3 runs (10 atoms, 12 bands): from 4 s (99 irreducible k-points) to 6 s (576 irreducible k-points) on 4 vCPUs (AMD EPYC), summing to 14 s.", "Together these used 39 vCPU-minutes."]}}